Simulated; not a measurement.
{"formula": "Rb2HgAuI6", "space_group": "C2/m", "property": "Mössbauer parameters", "of": {"nucleus": "197Au"}, "method": {"name": "r²SCAN+rVV10", "program": "dft", "known_error": "Those of linear gold(I) were 11 to 38% too small, and those of square-planar gold(III) up to 1.9 mm/s off, most of all where the measured one is near zero. These runs use the DFT code's usual PAW data, as the ground state did."}, "notes": ["The hyperfine field rests on the calculated magnetic order, leaves out its orbital and dipolar parts, which can be as large, and isn't given as a value. It has hardly been tested at this nucleus, and may be several times off.", "Spin–orbit coupling is left out, which can move the gradients at and beside Hg, Au and I. In our tests it moved some heavy elements' by next to nothing, and Bi's in Bi₂Se₃ by over half.", "The gradients are those of the magnetic state, whose order, uneven filling of the orbitals or slight distortion can give a site a gradient or an asymmetry that the structure's symmetry forbids.", "The remaining notes are on the crystal's structure and ground state.", "r²SCAN+rVV10 can choose the wrong magnetic order, or give one to a crystal that really has none."], "caution": "The crystal's structure or ground state is in some doubt; see the notes after the results.", "structure": {"cell": {"a": 13.155, "b": 7.94, "c": 9.018, "beta": 119.3}, "sites": [["Rb", "4i", 0.2191, 0, 0.7147], ["Hg", "2a", 0, 0, 0], ["Au", "2d", 0, 0.5, 0.5], ["I", "4i", 0.2319, 0, 0.134], ["I", "8j", 0.048, 0.2563, 0.3255]], "relaxed_in": "r²SCAN+rVV10", "starting_structure": "a calculated one from the Alexandria database"}, "values": {"sites": {"Au": {"isomer_shift_mm_per_s": null, "quadrupole_splitting_mm_per_s": 1.69, "Vzz_1e21_V_per_m2": 15.9, "asymmetry": 0.03, "Vzz_axis": "at 89° to its shortest bond (to I)", "contact_hyperfine_field_T": null}}}, "ground_state": {"method": "r²SCAN+rVV10", "program": "dft", "energy_above_hull_meV_per_atom": 41, "magnetic_order": "antiferromagnetic"}, "notes_on_the_results": {"notes": ["The parameters are for atoms at rest. Velocities are for the γ ray of 77.3 keV. The splitting has the sign of eQVzz, for the ground level's tabulated quadrupole moment Q of +547 mb (Stone, IAEA, INDC(NDS)-0833, 2021).", "At Au the isomer shift comes out as −1.11 mm/s.", "At Au the calculation gives a contact hyperfine field of size 70.0 T.", "By Löwdin's projections in the DFT code, Au's d orbitals hold 9.65 electrons, and dxy + dx²−y² − (dxz + dyz)/2 − dz² is −0.23, with z along the axis of Vzz. These counts move charge from anions to cations, so they compare only between sites with like neighbours, and to about 0.03 electron. A positive imbalance makes Vzz more positive, but uneven p orbitals, which aren't counted, often outweigh it.", "The isomer shift is against a source in Pt, from the density at the nucleus by a straight line that is fitted to the measured shifts of 12 sites. It misses those by nearly a fifth of their range, so the shift isn't given as a value.", "The remaining notes are on the crystal's structure and ground state.", "The ground state's band edges weren't searched for again with spin–orbit coupling, so its gap with that may be too wide.", "In r²SCAN+rVV10, a gap as narrow as this crystal's is often half the real one, or less."]}, "run_times": {"this_property": ["r²SCAN+rVV10 single point with electric field gradients (20 atoms, 128 k-points, spin-polarised): 11 min on 16 vCPUs (Intel Xeon).", "r²SCAN+rVV10 single point (20 atoms, 128 k-points, spin-polarised): 10 min on 16 vCPUs (Intel Xeon).", "Together these used 5.6 vCPU-hours."]}}